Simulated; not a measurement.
{"step": "Ru(chd)(CO)3* → Ru(CO)3* + chd*", "abbreviations": {"chd": "1,3-cyclohexadiene, C6H8"}, "face": "Ru(10-15)", "about": "Part of a network of reactions for the thermal atomic layer deposition of Ru on itself. The slab was cut from the crystal at rev-vdW-DF2's lattice (a = 2.711, c = 4.276 Å), and is 7.2 Å thick, with its lowest 50% of atoms held. It has narrow (0001) terraces, between steps of both close-packed sorts. In rev-vdW-DF2's tests of this slab with Cl, CO and an adatom, a finer k-mesh than the energies' moved an energy of adsorption by up to 0.01 eV (0.6%), a wider cell (where the site was the same) by 0.01 eV (0.6%), and more held layers by 0.13 eV (7.0%), where the percentages are of those energies' mean size.", "method": "Plane-wave PAW DFT in our DFT code. rev-vdW-DF2 made the structures and vibrations, from starts that learned potentials proposed, and r²SCAN+rVV10, optB88-vdW and RPBE are single points on those structures. optB88-vdW is close kin to rev-vdW-DF2, so their agreement shows little, and RPBE has no dispersion, so it binds large fragments too weakly. A star marks what is adsorbed. Each fragment is alone in its cell on a clean face, where a film that grows is crowded and rough. Energies are electronic, with no zero-point energy unless they say so. The slab is Ru100, with its lowest 50 atoms held, in a cell of 1.69 nm² by 25 Å, with a dipole correction. Its k-mesh is 2×2 shifted for structures and 2×2 shifted for energies, which are extrapolated from a Gaussian smearing of 0.2 eV. Each energy had a search for lower electronic states. rev-vdW-DF2's also tested for a magnet, and the other methods have spin only where it found one. Wavenumbers are with the slab held still, so by the reduced mass the stretch of a bond to one of its atoms is too low, by up to about half where that atom is much the lighter. Reactants and products are each at their lowest found, and apart, from runs that aren't among those timed here. For a metal complex that any cycle doses, a whole silane, H2, O2, O3 and N2O, that is only among the forms in which it lands from the gas. Free molecules and solids were relaxed in rev-vdW-DF2 too, in cells and meshes of their own, and each method has one cutoff for them and the slab. Atoms count as bonded within 1.22 times the sum of their covalent radii plus 0.1 Å, and hollows of different stacking aren't told apart.", "search": "The learned potential PET-MAD began 96 scans, and refined the lowest, which it also tried at 72 other places. Another learned potential climbed from 32 copies of the lowest tops. A second search began from a low pose of Ru(chd)(CO)3* that DFT had relaxed. DFT tried 3 of the lowest paths, and a lower one may exist. Moves between sites and conformers are taken to be faster than the step. One calculator jumped between all these structures, which is the likely cause of any warning on its trajectory's energy. This is a second and harder search, whose top is given in place of the first one's.", "known_errors": ["Against 15 barriers of small molecules on Ru, Rh, Ir and NiAl, derived from measurements (three are those of functionals that match molecular beams, one of them RPBE), the mean absolute error was 0.41 eV (46% of the mean size) in rev-vdW-DF2, 0.50 (55%) in r²SCAN+rVV10, 0.35 (39%) in optB88-vdW and 0.16 (18%) in RPBE. On average rev-vdW-DF2 put the 7 from the gas 0.56 eV (77%) too low, the 5 splittings on the surface 0.29 eV (31%) too low and the 3 recombinations 0.28 eV (22%) too high. In rev-vdW-DF2, 29 differences between them of over 0.2 eV (0.87 on average) were 58% off, and 86% had the right sign. So rev-vdW-DF2 missed our pass mark (0.2 eV and 25%, with differences under 50% off and 85% right in sign). RPBE met it. Trends between faces are barely tested. No measured case had a halogen, a precursor or a large ligand, or was on Mo or a silicide.", "In all 26 whole reactions that were checked against tabulated enthalpies (of metal halides, carbonyls and RuO₄), all four methods put the way from the gaseous precursor to the film too far uphill, by a mean 1.6 to 1.9 eV a molecule (47% to 57% of the mean size). Their spread doesn't show this error, and how it's shared among the steps is unknown.", "A random 162 steps were searched again on PET-MAD alone, about three times as hard and from another seed. In rev-vdW-DF2 its top was over 0.1 eV lower (about 14% of a typical barrier) in 24, and that much higher in 11. Only 10 of the lower ones were converged saddles that lead to the products, and those were at most 0.5 eV lower.", "As a test of the program alone, VASP made r²SCAN+rVV10 single points on the same structures for 1099 steps of smaller fragments without spin. Its barriers differed from our DFT code's by a mean 0.004 eV (0.6% of their mean size), and by at most 0.03."], "outcome": "The top is a saddle that was converged on DFT's forces, with a negative curvature along its mode. DFT relaxations from its two sides gave the structures before and after it. Those could stop at 0.05 eV/Å, so either may be a shelf and no true minimum.", "top_above_the_reactants_eV": {"rev-vdW-DF2": 0.1, "r²SCAN+rVV10": 0.04, "optB88-vdW": 0.13, "RPBE": 0.41, "range": "0.37 eV, 218% of their mean size (0.09 eV without RPBE)"}, "top_above_the_free_molecule_eV": {"rev-vdW-DF2": -4.3, "r²SCAN+rVV10": -5.02, "optB88-vdW": -4.16, "RPBE": -1.5, "range": "3.52 eV, 94% of their mean size (0.86 eV without RPBE)", "signs": "agree"}, "reaction_energy_eV": {"rev-vdW-DF2": -1.34, "r²SCAN+rVV10": -1.43, "optB88-vdW": -1.31, "RPBE": -1.35, "range": "0.12 eV, 9% of their mean size (0.12 eV without RPBE)", "signs": "agree"}, "rates": {"about": "By transition-state theory, at kT/h over the highest in free energy of the top and the two sides, with no tunnelling, diffusion or count of equivalent paths. Where two fragments meet, a constant is per site, and is to be multiplied by both coverages. The adsorbate's atoms vibrate harmonically on a rigid slab, with imaginary modes and those under 50 cm⁻¹ raised to that, which understates the entropy of what is loosely bound.", "°C": [200, 300, 400], "forward": {"rev-vdW-DF2_zero_point_change_to_the_top_eV": -0.08, "rev-vdW-DF2_prefactor_over_the_top_at_300_°C_per_s": "1.8e+13", "log10_rate_constant_per_s": {"rev-vdW-DF2": [13.0, 13.1, 13.1], "r²SCAN+rVV10": [13.0, 13.1, 13.1], "optB88-vdW": [12.7, 12.8, 12.9], "RPBE": [9.6, 10.3, 10.8], "range": [3.4, 2.8, 2.3], "range_without_RPBE": [0.3, 0.3, 0.2]}}, "backward": {"rev-vdW-DF2_zero_point_change_to_the_top_eV": -0.05, "rev-vdW-DF2_prefactor_over_the_top_at_300_°C_per_s": "2.2e+12", "log10_rate_constant_per_s": {"rev-vdW-DF2": [-2.5, 0.1, 2.0], "r²SCAN+rVV10": [-3.4, -0.6, 1.3], "optB88-vdW": [-2.5, 0.1, 1.9], "RPBE": [-6.0, -2.8, -0.5], "range": [3.5, 2.9, 2.5], "range_without_RPBE": [0.9, 0.7, 0.7]}}, "from_the_gas": {"about": "Of an ideal gas that is trapped at every collision, and then either leaves or takes this step, on 15 sites a nm².", "collisions_per_site_and_s_at_10_Pa": [5000.0, 4500.0, 4200.0], "log10_chance_per_collision": {"rev-vdW-DF2": [0.0, 0.0, 0.0], "r²SCAN+rVV10": [0.0, 0.0, 0.0], "optB88-vdW": [0.0, 0.0, 0.0], "RPBE": [0.0, 0.0, 0.0], "range": [0.0, 0.0, 0.0], "range_without_RPBE": [0.0, 0.0, 0.0]}}}, "in_rev-vdW-DF2": {"apart": {"Ru(chd)(CO)3*": "Ru to 3 Ru; C to 1 Ru (×2); C to 2 Ru (×2); O to 1 Ru (×2)", "Ru(CO)3*": "Ru to 5 Ru; C to 1 Ru (×2); O to 1 Ru", "chd*": "C to 1 Ru (×4)"}, "along_the_path": {"before": {"eV_against_the_top_on_the_structures_mesh": -0.14, "parting_Ru1–C6_Å": 2.25, "bonded": "Ru to 5 Ru; C to 1 Ru (×4); O to 1 Ru (×2); C to 2 Ru"}, "top": {"eV_against_the_top_on_the_structures_mesh": 0.0, "parting_Ru1–C6_Å": 2.79, "bonded": "Ru to 5 Ru; C to 1 Ru (×3); O to 1 Ru (×2); C to 3 Ru"}, "after": {"eV_against_the_top_on_the_structures_mesh": -0.38, "parting_Ru1–C6_Å": 4.03, "bonded": "Ru to 5 Ru; C to 1 Ru (×4); H to 1 Ru; C to 2 Ru; O to 1 Ru"}}, "at_the_top": {"bonds_to_the_slab_Å": {"Ru1–Ru(s)": [2.73, 2.76, 2.83, 2.85, 2.85], "C2–Ru(s)": [2.21], "C14–Ru(s)": [2.17], "C16–Ru(s)": [2.01], "O17–Ru(s)": [2.33], "C20–Ru(s)": [2.17, 2.28, 2.32], "O21–Ru(s)": [2.18]}, "own_bonds_Å": {"C2–C4": 1.45, "C4–C6": 1.37, "C6–C8": 1.5, "C8–C11": 1.53, "C2–C14": 1.45, "C11–C14": 1.51, "Ru1–C16": 2.05, "C16–O17": 1.22, "Ru1–C18": 1.89, "C18–O19": 1.16, "Ru1–C20": 2.01, "C20–O21": 1.25}, "bader_charge_e": -1.19, "bader_charges_e": {"Ru1": 0.48, "C2": -0.14, "C4": -0.02, "C6": -0.08, "C8": 0.04, "C11": 0.02, "C14": -0.16, "C16": 0.54, "O17": -1.11, "C18": 0.85, "O19": -1.11, "C20": 0.39, "O21": -1.07}, "work_function_eV": {"clean": 4.87, "with_it": 4.6}, "d_band_centre_of_the_bonded_atoms_when_clean_eV": -1.43, "largest_move_of_a_slab_atom_Å": 0.1, "wavenumbers_cm-1": "53i 48 55 59 80 89 96 107 122 151 158 191 234 259 279 304 329 339 347 360 374 386 441 464 488 494 497 523 533 657 690 800 813 869 881 916 944 952 989 1059 1098 1105 1135 1186 1244 1295 1332 1348 1359 1380 1396 1422 1509 1526 1926 2507 2583 2895 2997 2999 3014 3061 3081", "structure_Å": "Ru1 0.00 0.00 0.94; C2 -3.38 -2.53 2.21; H3 -4.40 -2.29 2.50; C4 -2.36 -1.58 2.62; H5 -2.70 -0.59 2.94; C6 -1.03 -1.90 2.70; H7 -0.36 -1.26 3.27; C8 -0.57 -3.28 2.32; H9 0.36 -3.55 2.83; H10 -0.26 -3.28 1.23; C11 -1.64 -4.35 2.51; H12 -1.28 -5.30 2.00; H13 -1.70 -4.66 3.57; C14 -3.03 -3.93 2.06; H15 -3.82 -4.65 2.30; C16 1.63 -1.22 1.15; O17 2.21 -2.17 1.67; C18 0.36 1.24 2.32; O19 0.51 1.97 3.21; C20 -1.83 0.75 0.61; O21 -2.69 1.39 1.26; Ru(s) -0.85 1.29 -1.43; Ru(s) 0.46 -1.15 -1.53; Ru(s) -2.13 -0.96 -0.69; Ru(s) 1.18 2.37 -0.11; Ru(s) 2.50 0.03 -0.15; Ru(s) -3.42 -3.13 0.08; Ru(s) 3.71 -2.39 -0.10; Ru(s) -3.53 1.45 -0.75"}}, "notes": ["Whatever has over nine atoms other than H is in a wider cell than the rest. Each energy is taken against its own cell's clean slab."], "doubts": ["Some of these results are doubtful; see the notes after them."], "notes_on_the_results": {"doubts": ["On PET-MAD the molecule broke as it landed in 11 of 64 tries, so it probably also has a faster way to split than this one."]}, "run_times": ["a search for a fragment's poses with the learned potential PET-MAD (121 atoms): 11,473 s on 16 vCPUs (AMD EPYC 9755).", "a search for a step's saddles with the learned potential PET-MAD, 3 runs (121 atoms): 4,570 to 8,287 s each on 16 vCPUs (AMD EPYC 9755, Intel Xeon, Intel Xeon 6975P-C).", "rev-vdW-DF2 search for a saddle and its ends in our DFT code, with the learned potential PET-MAD choosing the steps, 3 runs (121 atoms): 1,713 to 10,040 s each on 16 vCPUs (AMD EPYC, AMD EPYC 9755, Intel Xeon 6975P-C).", "rev-vdW-DF2 relaxation of a slab in our DFT code (100 atoms): 60 s on 16 vCPUs (AMD EPYC).", "rev-vdW-DF2 single point on a slab in our DFT code, with a search for lower electronic states, 3 runs (100 to 121 atoms): 44 to 1,225 s each on 16 vCPUs (AMD EPYC, Intel Xeon).", "r²SCAN+rVV10 single point on a slab in our DFT code, with a search for lower electronic states, 2 runs (100 to 121 atoms): 226 to 536 s each on 16 vCPUs (AMD EPYC).", "optB88-vdW single point on a slab in our DFT code, with a search for lower electronic states, 2 runs (100 to 121 atoms): 54 to 71 s each on 16 vCPUs (AMD EPYC).", "RPBE single point on a slab in our DFT code, with a search for lower electronic states, 2 runs (100 to 121 atoms): 59 to 209 s each on 16 vCPUs (AMD EPYC, Intel Xeon).", "searches for saddles and their ends with a learned potential, and not DFT (121 atoms): 57 s on one shared H100.", "rev-vdW-DF2 force constants of an adsorbate by finite differences in our DFT code, 4 runs (121 atoms): 1,085 to 2,406 s each on 16 vCPUs (AMD EPYC, Intel Xeon)."]}